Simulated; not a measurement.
{"formula": "CuBSeS", "space_group": "Cc", "property": "point defect", "of": {"defect": "Se vacancy"}, "method": {"name": "DD-RSH-CAM supercell at one k-point, with the atoms held where r²SCAN left them after a search in PBEsol, and corrected for its size", "program": "VASP 6.6.1, with our DFT code for the band gap and the permittivities, and pydefect 0.10.1 for the correction", "known_error": "Seven anion vacancies' levels were 0.2 eV from measured ones on average."}, "notes": ["Charges from +2 to −2 were calculated, in a supercell of 64 atoms whose images lie 10.3 Å apart. There, at one mean-value k-point, away from Γ, VASP relaxed 14 defect structures with PBEsol, and then, with r²SCAN, the best at each charge that the defect held. A relaxation stops, often at its first step in the second functional, once it is predicted to gain under 4 meV more in the first or 8 meV in the second, and that gain is counted. One that runs out of steps may have up to 50 meV left. The size correction (after Kumagai and Oba) uses a static permittivity of 9.3 to 9.8 by axis.", "The remaining notes are on the crystal's structure and ground state.", "r²SCAN puts Cu's and Ag's filled d levels too high, so such a compound's gap is typically 0.6 to 1.1 eV too narrow, and can close."], "caution": "Some of these results are doubtful; see the notes after them.", "values": {"host_band_gap_eV": 2.68, "stable_charges": [2, 0, -1, -2], "transition_levels": [{"charges": "+2/0", "above_valence_band_eV": 0.86, "below_conduction_band_eV": 1.82}, {"charges": "0/-1", "above_valence_band_eV": 1.3, "below_conduction_band_eV": 1.38}, {"charges": "-1/-2", "above_valence_band_eV": 2.1, "below_conduction_band_eV": 0.58}]}, "structure": {"cell": {"a": 7.272, "b": 7.272, "c": 5.846, "beta": 127.08}, "sites": [["Cu", "4a", 0, 0.137, 0], ["B", "4a", 0.0228, 0.385, 0.5011], ["Se", "4a", 0.165, 0.1479, 0.7502], ["S", "4a", 0.1161, 0.4019, 0.2516]], "relaxed_in": "r²SCAN", "starting_structure": "a calculated one from the Open Quantum Materials Database"}, "ground_state": {"method": "r²SCAN", "program": "our DFT code", "energy_above_hull_meV_per_atom": 35, "magnetic_order": "none"}, "notes_on_the_results": {"notes": ["VASP then ran DD-RSH-CAM on five of the defect's structures and on the perfect cell, with the atoms held. Those are the states that were stable in r²SCAN or might become so, and the hybrid hasn't tested any other charge. The valence-band top is the perfect cell's highest level, moved by r²SCAN's step from its k-point to the true top, and the gap of 2.7 eV is DD-RSH-CAM's by our DFT code. DD-RSH-CAM's share of exact exchange falls from 100% at short range to 12% at long range, which is the inverse of the crystal's electronic permittivity, and is half way between at 0.4 Å. In our tests DD-RSH-CAM gives Cu₂O its measured gap, but makes those of CuCl, CuBr and CuI 0.5 to 0.8 eV too wide.", "As the Fermi level rises through the gap, the defect's charge goes from +2 to 0, then −1, then −2. (+2/0) lies 0.86 eV above the valence-band top and 1.82 eV below the conduction-band bottom. It takes more than one electron at once (negative U), and there the charge +1 lies 0.20 eV higher. (0/−1) lies 1.30 eV above the valence-band top and 1.38 eV below the conduction-band bottom. (−1/−2) lies 2.10 eV above the valence-band top and 0.58 eV below the conduction-band bottom.", "Counting from the valence-band top, the study from r²SCAN's energies, in HSE06's gap of 2.4 eV, has (+2/0) at 0.34 eV; (0/−1) at 1.14 eV; (−1/−2) at 1.78 eV. That puts (+2/0) 2.04 eV, (0/−1) 1.23 eV and (−1/−2) 0.59 eV below HSE06's conduction-band bottom.", "At a charge of +2, its 2 nearest B (at first 2.09 Å away) move about 0.6 Å outwards, and its 2 nearest Cu (at first 2.39 Å away) move about 0.35 Å outwards. At a charge of 0, one Cu atom nearby moves 2.2 Å, into the empty site, and then has 2 B at 2.12 Å and 1 Cu at 2.57 Å. At a charge of −1, with one unpaired electron and 71% of the atoms' spin on one Cu and two B, one Cu atom nearby moves 2.4 Å, into the empty site, and then has 2 B at 2.04 Å and 1 Cu at 2.52 Å. At a charge of −2, one Cu atom nearby moves 2.6 Å, into the empty site, and then has 2 B at 1.96 Å and 1 Cu at 2.46 Å.", "At a charge of 0, DD-RSH-CAM leaves a force of 0.8 eV/Å, net of any in the perfect cell, on an atom, so that state might gain up to some tenths of an eV by relaxing.", "At a charge of 0, −1 and −2 it has in effect become Cu on Se's site beside a vacancy of Cu. No barrier to that change was calculated, so a plain vacancy may persist, with other levels. Only the nearest neighbours are listed, so longer bonds may be left out."]}, "run_times": {"this_property": ["Our DFT code, r²SCAN DFPT permittivity and Born charges with their ground state (8 atoms, 120 k-points, further k-points of its own for the field's response): 25 s on 16 vCPUs (AMD EPYC).", "Our DFT code, RPA@r²SCAN dielectric matrix at one q-point with its ground state (8 atoms, 9 k-points, 1,107 empty bands, 150 eV screening cutoff): 44 s on 16 vCPUs (Intel Xeon).", "Our DFT code, DD-RSH-CAM single point (8 atoms, 75 k-points): 29 s on 16 vCPUs (AMD EPYC).", "Our DFT code, DD-RSH-CAM's screened stand-in single point with band energies (8 atoms, 75 k-points, bands at 2 k-points): 59 s on 16 vCPUs (AMD EPYC).", "Our DFT code, r²SCAN single point (8 atoms, 75 k-points): 12 s on 4 vCPUs (AMD EPYC).", "Our DFT code, HSE06 single point with band energies (8 atoms, 75 k-points, bands at 2 k-points): 49 s on 16 vCPUs (AMD EPYC).", "Our DFT code, r²SCAN single point with band energies (8 atoms, 150 k-points, bands at 4 k-points): 15 s on 4 vCPUs (AMD EPYC).", "Our DFT code, r²SCAN DFPT Γ-point phonons, permittivity and Born charges with their ground state (8 atoms, 120 k-points, further k-points of its own for the field's response): 44 s on 16 vCPUs (AMD EPYC).", "pydefect, finite-size charge corrections, 24 runs: 1 to 5 s each on 4 vCPUs, summing to 63 s.", "Its runs, timed or not, include those on the perfect crystal, and the semilocal search for the defect's structures."]}}